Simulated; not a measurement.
{"property": "binding of a point defect to a dislocation", "host": "GaAs", "host_structure": "zinc-blende", "dislocation": "Lomer edge dislocation", "burgers_vector": "1/2⟨110⟩, 4.01 Å long", "line": "⟨110⟩", "glide_plane": "{001}", "core": "Ga core", "form": "5/7 ring (rings as seen along the line)", "defect": "Ga in place of As", "series": ["Substitutes for As, and its vacancy, at the Lomer edge dislocation (Ga core) in GaAs, by defect", "Ga in place of As at the dislocations of GaAs, by dislocation"], "definition": "The defect's energy in the perfect crystal less that at its best place found at the core, each over the same cell without it, so that a positive value means attraction. The defect is defined by the atoms added and removed, and may take any shape. The main value has the Fermi level 47% of the way up each method's own gap, which is about as near to the middle as the clean cores stay neutral in HSE06, and on each side the charge that HSE06 makes stable there, among those found. The cores' own bands keep their filling.", "cell": "A periodic cell of 560 atoms, 16.0 Å long along the line, has two straight dislocations of opposite sign. Each lies 20 Å from the nearest other, and the cell was strained to cancel its mean stress, except along the line. The two cores are chemically unlike, and can carry opposite charges, which shifts each one's electrostatic potential. One dislocation takes the defect.", "method": "Plane-wave PAW DFT in our DFT code, at 0 K, with no vibrations or spin–orbit coupling. Every run has a cutoff of 330 eV (the middle of its fade, and below the program's default for many elements), with our DFT code's larger frozen core for As, and Gaussian smearing of 0.01 eV. r²SCAN relaxed the structures, at its own lattice. The values in HSE06 and a dielectric-dependent r²SCAN hybrid (8.6% exact exchange, which is 1/ε∞ in r²SCAN) are single points on those. Each supercell's energy follows our DFT code's search for lower electronic states, magnetic ones included. The reference is a perfect supercell of 576 atoms with the same length along the line. Forces are under 0.02 eV/Å, at the k-point (¼, ¼, ¼). Charged cells have Kumagai and Oba's correction, with r²SCAN's static permittivity (a mean of 13.7), and the two cells are aligned by the potential at the atoms farthest from the cores. A charge counts only where our own test finds its carriers bound to the defect, and not spread through the cell or along a core. A carrier that only a hybrid's own relaxation would trap is missed.", "search": "At the core the learned potential PET-MAD made 55 relaxations, from unlike sites and from random leaps. At each charge of the main search another learned potential relaxed 35 starts. DFT relaxed 30 structures: the lowest of those and some sites picked for their strain or bonding, and at other charges its own lowest and some with a bond opened. The perfect crystal was searched likewise, with 15 in DFT.", "known_errors": "This kind of calculation missed its small check against measurements. In Si, r²SCAN binds neutral O 44% and neutral B 90% more strongly than measured, and neutral Au 53% more weakly, though measurements average over sites. A weaker check of sites, mostly against images of nitride alloys, passed with 9 of 10: in eight cases in GaN, AlN and diamond (four from one experiment) r²SCAN puts the solute on the observed side of the core, as its size alone would, and in GaN it picks the dislocation that gathers more Al, but not the one that gathers more Mg. Binding energies in other hosts, and the charge levels, are unchecked. In 15 repeats, a cell with 1.8 times the atoms changed r²SCAN's binding by 0.025 eV (3%) on average, and by up to 0.08 eV (20%) for a charged dopant in GaAs. In 5, a longer line changed it by 0.016 eV (1%) on average. In 29 random cases, two searches from different seeds, one twice as wide and neither with exchanges of atoms, gave main values within 0.05 eV in 25. For a vacancy and an interstitial in SiC they differed by 0.6 and 0.7 eV (19 and 66%). In 6 cases the energy at some charge differed by over 0.1 eV, so the other charges and the levels are less sure. On 67 bindings in 14 semiconductors, r²SCAN in VASP differed by 0.024 eV (2%) on average, and at most by 0.18 eV (43%), for Cu in InP. That leaves out five in which VASP ended in another spin state, and those in which it gave no value. In 58 tests of r²SCAN, PBEsol and RPBE on small cells, these settings gave forces within 0.5% of those at 600 eV with the default cores.", "doubts": ["Some of these results are doubtful; see the notes after them."], "charge": {"at_the_core": 0, "in_the_perfect_crystal": -1}, "binding_energy_eV": {"r²SCAN": 0.71, "dielectric-dependent r²SCAN hybrid": 0.72}, "by_charge": {"+2": {"r²SCAN at the core": "4 Ga + 1 As at 2.55–2.89 Å, 0.0 μB", "r²SCAN in the perfect crystal": "4 Ga at 2.40–2.53 Å, 0.0 μB, and metastable, as freeing carriers to a band gains 0.10 eV"}, "+1": {"r²SCAN at the core": "4 Ga at 2.48–2.71 Å, 1.0 μB", "r²SCAN in the perfect crystal": "4 Ga at 2.42–2.57 Å, 1.0 μB", "binding_eV": {"r²SCAN": 1.08, "HSE06": 1.37}}, "0": {"r²SCAN at the core": "4 Ga at 2.39–2.64 Å, 0.0 μB", "r²SCAN in the perfect crystal": "4 Ga at 2.40–2.49 Å, 0.0 μB", "binding_eV": {"r²SCAN": 0.95, "HSE06": 1.17}}, "−1": {"r²SCAN at the core": "4 Ga at 2.56–2.58 Å, 1.0 μB", "r²SCAN in the perfect crystal": "4 Ga at 2.38–2.52 Å, 1.0 μB"}, "−2": {"r²SCAN at the core": "4 Ga at 2.46–2.55 Å, 0.0 μB, but not stable while the clean core is neutral, so the core itself may hold these carriers", "r²SCAN in the perfect crystal": "4 Ga at 2.36 Å, 0.0 μB"}}, "charge_levels": {"about": "Transitions between the charges that count, in eV above the perfect crystal's valence edge, so with no shallow, hydrogen-like ones. HSE06 has only the charges that r²SCAN makes stable in or near its gap, at the core or in the crystal. The core's are given only within the window in which the clean core stays neutral, as judged by the clean array's bands and by opening a bond to trap two carriers.", "r²SCAN": {"crystal's_gap": 0.96, "in_the_perfect_crystal": {"+1/0": 0.05, "0/−1": 0.21, "−1/−2": 0.52}, "window": [0.24, 0.37], "at_the_core": "none found", "binding_eV_with_the_Fermi_level_at_the_window's_ends": [0.92, 0.79]}, "HSE06": {"crystal's_gap": 1.36, "in_the_perfect_crystal": {"+1/0": 0.13, "0/−1": 0.33, "−1/−2": 0.73}, "window": [0.28, 0.69], "at_the_core": {"+2/0": 0.34, "0/−1": 0.64}}}, "by_place": {"about": "r²SCAN's binding at each unlike place that it relaxed, with the charge 0 there and in the perfect crystal. ", "columns": ["x from the core's middle (Å)", "y", "the clean site's volume (% over the crystal's)", "nearest atoms", "binding (eV)"], "rows": [[-5.2, -2.4, -0.9, "4 Ga at 2.39–2.64 Å", 0.95], [0.6, 3.0, 23.7, "3 Ga at 2.44–2.48 Å", 0.94], [-3.0, 0.1, 2.6, "4 Ga at 2.45–2.72 Å"], [0.0, 2.3, 23.7, "3 Ga at 2.53–2.57 Å", 0.85], [0.0, 2.5, 23.7, "4 Ga at 2.56–2.68 Å", 0.84], [-1.8, -2.4, -6.0, "4 Ga at 2.38–2.56 Å", 0.37], [9.8, -8.2, -0.1, "4 Ga at 2.38–2.55 Å", 0.24, "between the dislocations"], [0.0, -5.8, -7.2, "4 Ga at 2.37–2.42 Å", 0.1]]}, "structures_in_r²SCAN": {"about": "Of the main states. Atoms are given in Å from the guest, with z along the line, and at the core y normal to {001}. The crystal's nearest neighbours are 2.45 Å apart. A Löwdin charge depends on its basis, and suits only a comparison of the two places.", "clean_core": {"period_ang": 4.01, "in_8.02_ang_of_line": {"rings_of_3_4_5_or_7_atoms": {"5": 4, "7": 4}, "atoms_without_their_four_usual_neighbours": {"Ga bonded to 3 As and 1 Ga": 4}}, "shortest_and_longest_bonds_ang": {"Ga–As": [2.37, 2.71], "Ga–Ga": [2.43, 2.44]}, "least_and_greatest_bond_angle_deg": [98, 133]}, "at_the_core": {"ang_from_the_core's_middle": 5.7, "side": "the extra half-plane's (compressed)", "clean_site's_Voronoi_volume_percent_over_the_crystal's": -0.9, "clean_site's_neighbours": {"Ga": 4}, "nearest_atoms": "4 Ga at 2.39–2.64 Å", "ang_off_its_site": 0.4, "host_atoms_that_moved_over_0.3_bonds": 0, "Lowdin_charge_e": -0.13, "moment_added_to_the_cell_muB": 0.0, "atoms": ["Ga 0.00 0.00 0.00", "Ga 0.21 1.22 -2.04", "Ga 0.22 1.21 2.05", "Ga 1.36 -2.16 0.00", "Ga -2.02 -1.69 0.00", "As 3.09 -0.44 0.00", "As -1.71 2.70 2.02", "As -1.72 2.71 -2.02", "As -4.00 -0.19 0.00", "As -0.34 -0.18 -4.03", "As -0.34 -0.18 4.04", "As 2.34 2.63 2.05", "As 2.34 2.63 -2.06", "As 1.25 -3.30 -2.09", "As 1.25 -3.30 2.09", "Ga -1.37 4.09 0.00"]}, "in_the_perfect_crystal": {"nearest_atoms": "4 Ga at 2.38–2.52 Å", "ang_off_its_site": 0.07, "host_atoms_that_moved_over_0.3_bonds": 0, "Lowdin_charge_e": -0.25, "moment_added_to_the_cell_muB": 1.0, "guest's_Hirshfeld_moment_muB": 0.2, "charge_correction_eV": 0.05, "atoms": ["Ga 0.00 0.00 0.00", "Ga -1.19 0.84 1.88", "Ga 2.22 0.85 -0.11", "Ga -0.08 -2.38 -0.13", "Ga -1.19 0.81 -2.07", "As 1.10 -3.25 1.90", "As 3.44 0.04 1.91", "As -0.06 0.03 3.94", "As -1.18 3.28 -2.04", "As -1.20 3.30 1.99", "As -3.52 0.03 1.99", "As 3.48 0.03 -2.06", "As 2.32 3.31 -0.05", "As 1.13 -3.30 -2.07", "As -2.36 -3.30 -0.06", "As -3.51 0.00 -2.04", "As -0.01 0.00 -4.06"]}}, "notes_on_the_results": {"doubts": ["In r²SCAN the clean cell would itself take up charge at that Fermi level, so the neutral line isn't the true reference there.", "So whatever happens over about 5 Å from a core may owe more to the cell than to a lone dislocation."]}, "run_times": ["r²SCAN relaxation of the host alone in the dipole's cell, with a search for lower electronic states, in our DFT code (560 atoms): 49 s on one H200.", "a search of a defect's sites and shapes, with the learned potential PET-MAD, 2 runs (560 to 576 atoms): 258 to 379 s each on 16 vCPUs (AMD EPYC).", "r²SCAN relaxation of the defect in the dipole's cell, with a search for lower electronic states, in our DFT code, 30 runs (560 atoms): 44 to 282 s each on one H100.", "relaxations with a learned potential, and not DFT, 10 runs (560 to 576 atoms): 4 to 11 s each on one shared H100.", "HSE06 single point of the defect in the dipole's cell, with a search for lower electronic states, in our DFT code, 5 runs (560 atoms): 91 to 102 s each on one H100.", "HSE06 single point of the host alone in the dipole's cell, with a search for lower electronic states, in our DFT code (560 atoms): 83 s on one H200.", "r²SCAN relaxation of carriers that the clean core traps, in the dipole's cell, with a search for lower electronic states, in our DFT code, 2 runs (560 atoms): 45 to 52 s each on one H200.", "HSE06 single point of carriers that the clean core traps, in the dipole's cell, with a search for lower electronic states, in our DFT code (560 atoms): 82 s on one H200.", "dielectric-dependent r²SCAN hybrid single point of the defect in the dipole's cell, with a search for lower electronic states, in our DFT code (560 atoms): 119 s on one H100.", "dielectric-dependent r²SCAN hybrid single point of the host alone in the dipole's cell, with a search for lower electronic states, in our DFT code (560 atoms): 116 s on one H200.", "r²SCAN relaxation of the host alone in the perfect supercell, with a search for lower electronic states, in our DFT code (576 atoms): 41 s on one H100.", "r²SCAN relaxation of the defect in the perfect supercell, with a search for lower electronic states, in our DFT code, 9 runs (576 atoms): 51 to 236 s each on one H200.", "r²SCAN relaxation of the defect in the perfect supercell, with a search for lower electronic states, in our DFT code, 6 runs (576 atoms): 48 to 174 s each on one H100.", "HSE06 single point of the defect in the perfect supercell, with a search for lower electronic states, in our DFT code, 4 runs (576 atoms): 88 to 1,352 s each on one H200.", "HSE06 single point of the host alone in the perfect supercell, with a search for lower electronic states, in our DFT code (576 atoms): 87 s on one H200.", "HSE06 single point of the defect in the perfect supercell, with a search for lower electronic states, in our DFT code (576 atoms): 174 s on one H100.", "dielectric-dependent r²SCAN hybrid single point of the defect in the perfect supercell, with a search for lower electronic states, in our DFT code (576 atoms): 130 s on one H200.", "dielectric-dependent r²SCAN hybrid single point of the host alone in the perfect supercell, with a search for lower electronic states, in our DFT code (576 atoms): 114 s on one H200."]}